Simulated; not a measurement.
{"formula": "C14H14O2Se2", "space_group": "P-1", "property": "effective masses", "method": {"name": "r²SCAN+rVV10 without spin–orbit coupling or phonons, as the bare bands' conductivity masses, averaged over each edge's carriers at 300 K", "program": "The DFT code and BoltzTraP2 26.3.1"}, "notes": ["A carrier's mass is the harmonic mean over directions.", "The distance to the next band is the least at one k-point, among the states within 0.1 eV of the edge.", "Coordinates of k are in the reciprocal axes of the conventional cell.", "The remaining notes are on the crystal's structure and ground state.", "In a crystal of molecules, the gap in r²SCAN+rVV10 was typically 35 to 45% narrower than by G₀W₀ in our tests."], "caution": "Some of these results are doubtful; see the notes after them.", "values": {"electron_mass_mₑ": 1.8, "electron_masses_by_direction_mₑ": {"at 2° from [1−11]": 0.7, "at 6° from [1−1−1]": 5.7, "at 15° from [110]": 23}, "electron_density_of_states_mass_mₑ": 3.6, "effective_density_of_conduction_states_at_300_K_per_cm3": 1.7e+20, "conduction_bottom_at": "Γ", "distance_to_the_next_conduction_band_eV": 0.33, "hole_mass_mₑ": 3.8, "hole_masses_by_direction_mₑ": {"at 14° from [10−1]": 1.7, "at 9° from b": 6.8, "at 17° from [101]": 19}, "hole_density_of_states_mass_mₑ": 4.8, "effective_density_of_valence_states_at_300_K_per_cm3": 2.6e+20, "valence_top_at": "zone-boundary point k = (0.5, 0.5, 0)", "distance_to_the_next_valence_band_eV": 0.14}, "structure": {"cell": {"a": 8.106, "b": 8.801, "c": 9.624, "alpha": 73.21, "beta": 80.54, "gamma": 78.05}, "sites": [["C", "2i", 0.0953, 0.4366, 0.179], ["C", "2i", 0.1062, 0.591, 0.1827], ["C", "2i", 0.1824, 0.3754, 0.0645], ["C", "2i", 0.1846, 0.9479, 0.6181], ["C", "2i", 0.1954, 0.7855, 0.4416], ["C", "2i", 0.2049, 0.683, 0.0711], ["C", "2i", 0.2157, 0.0789, 0.6571], ["C", "2i", 0.2359, 0.9276, 0.4783], ["C", "2i", 0.2822, 0.4673, 0.9514], ["C", "2i", 0.2925, 0.6214, 0.9566], ["C", "2i", 0.2982, 0.1938, 0.5544], ["C", "2i", 0.3231, 0.0424, 0.3773], ["C", "2i", 0.3527, 0.175, 0.4146], ["C", "2i", 0.3745, 0.3982, 0.8295], ["H", "2i", 0.0192, 0.3632, 0.2651], ["H", "2i", 0.0385, 0.6378, 0.2726], ["H", "2i", 0.0809, 0.7491, 0.5104], ["H", "2i", 0.1164, 0.8609, 0.6979], ["H", "2i", 0.1698, 0.8185, 0.328], ["H", "2i", 0.1746, 0.0913, 0.7671], ["H", "2i", 0.216, 0.8033, 0.0728], ["H", "2i", 0.2832, 0.3543, 0.7843], ["H", "2i", 0.3228, 0.2977, 0.5814], ["H", "2i", 0.361, 0.6165, 0.5576], ["H", "2i", 0.3706, 0.6932, 0.8708], ["H", "2i", 0.4183, 0.2637, 0.3348], ["H", "2i", 0.4677, 0.2926, 0.8734], ["H", "2i", 0.4523, 0.5495, 0.3342], ["O", "2i", 0.3318, 0.6519, 0.4566], ["O", "2i", 0.4571, 0.5123, 0.7189], ["Se", "2i", 0.1647, 0.1599, 0.0667], ["Se", "2i", 0.4089, 0.0236, 0.1831]], "relaxed_in": "r²SCAN+rVV10", "starting_structure": "a measured one from the Crystallography Open Database"}, "ground_state": {"method": "r²SCAN+rVV10", "program": "dft", "energy_above_hull_meV_per_atom": 186, "magnetic_order": "none"}, "notes_on_the_results": {"notes": ["The remaining notes are on the crystal's structure and ground state.", "Its volume ends 5% smaller than in the measured structure from which it began. The calculation leaves out thermal and zero-point expansion."], "on_the_method": {"known_error": "We have no test on crystals of molecules or on bands as narrow as its holes', whose masses depend strongly on the functional, and whose real carriers often hop as small polarons."}}, "run_times": {"this_property": ["r²SCAN+rVV10 single point with band energies, 5 runs (64 atoms, 18 k-points): from 24 s (bands at 42 k-points) to 2.2 min (bands at 320 k-points) on 16 vCPUs (Intel Xeon), summing to 6.3 min.", "BoltzTraP2, band interpolation and Boltzmann transport (64 atoms, 5 bands, 569 irreducible k-points): 4 s on 4 vCPUs (Intel Xeon).", "Together these used 1.7 vCPU-hours."]}}